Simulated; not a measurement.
{"formula": "Y3Ni2Ir7", "space_group": "R-3m", "property": "relaxed structure and formation energy", "method": {"name": "r²SCAN", "program": "our DFT code", "known_error": "On alloys and other crystals with few anions or none in our tests, it missed measured formation enthalpies by 0.05 eV per atom and volumes by 1.5% on average. Its competing phases and elements may have used any of our builds. Put on one zero, their energies agreed within 0.13 meV per atom in nine of ten, but about one magnetic run in fifty ended in another state."}, "notes": ["A learned potential took the relaxation's first steps, and DFT finished it. No distortion of lower symmetry was looked for, except any that an order of spins or orbitals brings, so the crystal may be unstable against one.", "The values with spin–orbit coupling rest on a further run, with no atom moved. All the others leave it out. In our tests on six compounds, our DFT code and VASP differed by 0.01 eV per atom on average in the coupling's effect on the formation energy.", "The hull is built from a list of measured and predicted phases of these elements, in the same method. Most of those were relaxed by a learned potential and then loosely by DFT, which in a few left the potential's cell as it was.", "In our tests the cohesive energies of 22 transition metals missed by 0.4 eV per atom on average, and a compound carries its elements' errors in proportion.", "The states at the Fermi level are averaged over about 0.1 eV.", "A label such as Y1 counts that element's sites, in the structure's order.", "The formation energy is relative to hcp Y (ferromagnetic in r²SCAN, unlike the real metal; the moments lower that metal by about 40 meV per Y atom), ferromagnetic fcc Ni and fcc Ir.", "Our list of phases has no other structure of this formula, so none was compared."], "structure": {"cell": {"a": 5.253, "c": 25.214}, "sites": [["Y", "3a", 0, 0, 0], ["Y", "6c", 0, 0, 0.14], ["Ni", "6c", 0, 0, 0.3334], ["Ir", "3b", 0, 0, 0.5], ["Ir", "18h", 0.1657, 0.8343, 0.2539]], "relaxed_in": "r²SCAN", "before_relaxation": {"source": "a calculated one from the Alexandria database", "space_group": "R-3m", "cell": {"a": 5.294, "c": 25.42}, "sites": [["Y", "3a", 0, 0, 0], ["Y", "6c", 0, 0, 0.1402], ["Ni", "6c", 0, 0, 0.3334], ["Ir", "3b", 0, 0, 0.5], ["Ir", "18h", 0.1657, 0.8343, 0.2534]]}}, "values": {"formation_energy_eV_per_atom": -0.674, "energy_above_hull_meV_per_atom": 0, "cohesive_energy_eV_per_atom": 6.64, "band_gap_eV": 0.0, "states_at_fermi_level_per_eV_per_atom": 0.84, "unenhanced_sommerfeld_coefficient_mJ_per_K2_per_mol_of_atoms": 1.99, "density_g_per_cm3": 14.3, "volume_Å3_per_atom": 16.74, "magnetic_order": "none", "formation_energy_with_spin_orbit_eV_per_atom": -0.685, "band_gap_with_spin_orbit_eV": 0.0, "states_at_fermi_level_with_spin_orbit_per_eV_per_atom": 0.86, "dimensions_of_bonding": 3, "is_polar": false, "nearest_neighbours_Å": {"Ni–Ir": 2.51, "Ir–Ir": 2.61, "Y–Ni": 3.03, "Y–Ir": 3.04}, "neighbours": {"Y1": "6 Ni at 3.03 Å, 12 Ir at 3.30 Å and 2 Y at 3.53 Å", "Y2": "12 Ir (6 at 3.04, 3 at 3.11 and 3 at 3.24 Å) and 4 Y (3 at 3.32 and 1 at 3.53 Å)", "Ni": "6 Ir (3 at 2.51 and 3 at 2.52 Å), 3 Y at 3.03 Å and 3 Ni at 3.03 Å", "Ir1": "6 Ir at 2.68 Å and 6 Y at 3.11 Å [icosahedron]", "Ir2": "2 Ni at 2.51 and 2.52 Å, 5 Ir (2 at 2.61, 2 at 2.64 and 1 at 2.68 Å) and 5 Y (2 at 3.04, 1 at 3.24 and 2 at 3.30 Å) [icosahedron]"}, "lowest_mixture_of_other_formulas": [{"formula": "Y2Ni2Ir5", "space_group": "R-3m", "share_of_atoms": 0.75, "formation_energy_eV_per_atom": -0.6, "structure_is_by_analogy": true}, {"formula": "YIr2", "space_group": "Fd-3m", "share_of_atoms": 0.25, "formation_energy_eV_per_atom": -0.872, "structure_is_from": "the Materials Project"}], "energy_above_that_mixture_meV_per_atom": -6}, "notes_on_the_results": {"notes": ["The relaxed crystal is itself among the listed phases, one from Alexandria.", "No lower state came from starting with parallel or opposed spins."]}, "run_times": {"relaxation_and_ground_state": ["The learned potential PET-OMat, first guess at the structure, which DFT may not use (12 atoms): 8 s on 4 vCPUs (AMD EPYC).", "Our DFT code, r²SCAN single point, 16 runs (12 atoms): from 9 s (200 k-points, light settings) to 33 s (196 k-points, spin-polarised, light settings) on 4 vCPUs (AMD EPYC), summing to 5.6 min.", "Our DFT code, r²SCAN single point, 4 runs (spin-polarised, light settings): from 17 s (24 atoms, 98 k-points) to 25 s (24 atoms, 100 k-points) on 16 vCPUs (AMD EPYC), summing to 84 s.", "Our DFT code, r²SCAN relaxation (12 atoms, 196 k-points, 4 steps): 9 s on 16 vCPUs (AMD EPYC).", "Our DFT code, r²SCAN single point with band energies (12 atoms, 256 k-points, bands at 150 k-points): 14 s on 16 vCPUs (AMD EPYC).", "Our DFT code, r²SCAN single point with density of states (12 atoms, 108 k-points, 864-point k-mesh for the density of states): 10 s on 16 vCPUs (AMD EPYC).", "Our DFT code, r²SCAN+SOC single point with density of states (12 atoms, 108 k-points, 864-point k-mesh for the density of states): 25 s on 16 vCPUs (AMD EPYC).", "Together these used 61 vCPU-minutes."]}}